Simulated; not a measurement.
{"formula": "SrCeEuNbO6", "space_group": "P-1", "property": "Mössbauer parameters", "of": {"nucleus": "151Eu"}, "method": {"name": "r²SCAN", "program": "dft", "known_error": "In our tests its isomer shifts missed 26 measured ones by 1.3 mm/s on average, of a range of 14."}, "notes": ["The parameters are for atoms at rest. Velocities are for the γ ray of 21.54 keV. They are calculated without the U, on the structure and in the magnetic order that r²SCAN+U gave. The coupling is eQVzz, for the ground level's tabulated quadrupole moment Q of +903 mb (Stone, IAEA, INDC(NDS)-0833, 2021).", "The isomer shift is against EuF₃, from the density at the nucleus by a straight line that is fitted to the measured shifts of 26 sites. It spreads the shifts of Eu(II) about half as widely again as they are measured. For Eu(III) it has held only in oxides and a fluoride. Beside Cl and Br, r²SCAN left that ion partly divalent, and its shift 4 mm/s too low. We haven't compared this nucleus's calculated couplings with measured ones.", "Spin–orbit coupling is left out, which can move the gradients at and beside Ce and Eu. In our tests it moved some heavy elements' by next to nothing, and Bi's in Bi₂Se₃ by over half.", "The gradients are those of the magnetic state, whose order, uneven filling of the orbitals or slight distortion can give a site a gradient or an asymmetry that the structure's symmetry forbids.", "The remaining notes are on the crystal's structure and ground state.", "r²SCAN can make the volume of a compound of divalent Eu 5% too small.", "r²SCAN puts europium's filled 4f states too high, so the real gap may be much wider than r²SCAN's.", "r²SCAN+U can choose the wrong magnetic order, or give one to a crystal that really has none."], "caution": "The crystal's structure or ground state is in some doubt; see the notes after the results.", "structure": {"cell": {"a": 5.843, "b": 6.033, "c": 8.361, "alpha": 89.8, "beta": 89.61, "gamma": 90}, "sites": [["Sr", "2i", 0.0125, 0.5491, 0.2476], ["Ce", "1a", 0, 0, 0], ["Ce", "1h", 0.5, 0.5, 0.5], ["Eu", "2i", 0.4824, 0.0519, 0.2507], ["Nb", "1b", 0, 0, 0.5], ["Nb", "1e", 0.5, 0.5, 0], ["O", "2i", 0.1099, 0.0376, 0.7263], ["O", "2i", 0.1805, 0.272, 0.4381], ["O", "2i", 0.2225, 0.3166, 0.0483], ["O", "2i", 0.2745, 0.8152, 0.4458], ["O", "2i", 0.3237, 0.7763, 0.0616], ["O", "2i", 0.4001, 0.5448, 0.7729]], "relaxed_in": "r²SCAN+U (U = 1 eV on Ce)", "starting_structure": "a calculated one from the Alexandria database"}, "values": {"sites": {"Eu": {"isomer_shift_mm_per_s": -11.2, "quadrupole_coupling_mm_per_s": -15.85, "Vzz_1e21_V_per_m2": -12.6, "asymmetry": 0.52, "Vzz_axis": "at 64° to its shortest bond (to O)"}}}, "ground_state": {"method": "r²SCAN+U", "program": "dft", "energy_above_hull_meV_per_atom": 14, "magnetic_order": "ferromagnetic", "kind_of_order_is_decided_in_this_method": false}, "notes_on_the_results": {"notes": ["No hyperfine field is given, since in our tests at Eu and Gd its contact part was 3 to 8 times the whole measured field.", "The remaining notes are on the crystal's structure and ground state.", "Three compounds that might be among its lowest competing phases, Ce₁₃Eu₃O₂₄ (structure by analogy, space group C2, with 40 atoms in its primitive cell), Ce₁₅EuO₂₄ (structure by analogy, space group C2, with 40 atoms in its primitive cell) and Ce₇EuO₁₂ (structure by analogy, space group I2_12_12_1, with 40 atoms in its primitive cell), went uncalculated, so the energy above the hull may be too low.", "The magnetic order is undecided, since the lowest states are too close to rank with confidence.", "The electrons with a U may settle in several states, and this is the lowest that a search found in this cell."]}, "run_times": {"this_property": ["r²SCAN single point, 2 runs (20 atoms, spin-polarised): 42 s (36 k-points) and 2.0 min (140 k-points) on 16 vCPUs (AMD EPYC).", "r²SCAN single point with electric field gradients (20 atoms, 140 k-points, spin-polarised): 1.9 min on 16 vCPUs (AMD EPYC).", "Together these used 74 vCPU-minutes."]}}